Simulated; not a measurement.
{"formula": "Cd2PtPuO6", "space_group": "C2/m", "property": "Bader charges", "method": {"name": "r²SCAN+U (U = 1 eV on Pu), with Bader's analysis of the density", "program": "our DFT code", "known_error": "In our tests on over 100 crystals, our DFT code's and VASP's mean charges of an element differed by 0.01 e in the median, and by about 0.3 e at most, in perchlorates, where our DFT code's match a calculation with all the electrons."}, "notes": ["Sites are numbered by element in the order of the structure's list, and are given only where an element's atoms differ by 0.05 e or more.", "A Bader charge is not an oxidation state: in a salt it's usually smaller, and in an alloy it also counts how the atoms share the space.", "Our own script averages the atoms' charges, and gives any maximum of the density on a bond between two like atoms of a non-metal or metalloid to those atoms.", "Electrons between the atoms, as in an electride, count as an atom's unless the density has a maximum there.", "The values leave out spin–orbit coupling.", "The remaining notes are on the crystal's structure and ground state.", "The magnetic orders were compared without spin–orbit coupling, which is strong on Pt, and can change which is lowest.", "r²SCAN+U can choose the wrong magnetic order, or give one to a crystal that really has none."], "caution": "The crystal's structure or ground state is in some doubt; see the notes after the results.", "values": {"mean_charges_e": {"Cd": 1.33, "Pt": 1.12, "Pu": 2.58, "O": -1.06}, "charges_of_unlike_sites_e": {"O1": -1.0, "O2": -1.09}, "mean_basin_volumes_Å3": {"Cd": 15.6, "Pt": 19.9, "Pu": 15.1, "O": 13.0}}, "structure": {"cell": {"a": 11.283, "b": 5.639, "c": 5.157, "beta": 118.64}, "sites": [["Cd", "4i", 0.2487, 0, 0.6844], ["Pt", "2a", 0, 0, 0], ["Pu", "2d", 0, 0.5, 0.5], ["O", "4i", 0.329, 0, 0.1604], ["O", "8j", 0.0942, 0.2327, 0.32]], "relaxed_in": "r²SCAN+U (U = 1 eV on Pu)", "starting_structure": "a calculated one from the Alexandria database"}, "ground_state": {"method": "r²SCAN+U", "program": "our DFT code", "energy_above_hull_meV_per_atom": 186, "magnetic_order": "ferrimagnetic", "kind_of_order_is_decided_in_this_method": false}, "notes_on_the_results": {"notes": ["The remaining notes are on the crystal's structure and ground state.", "The ground state's moments on plutonium are the spins alone, without the orbital moments that spin–orbit coupling brings. The real moments on plutonium, and their order, may be quite different, or they may vanish.", "The magnetic order is undecided, since the lowest states are too close to rank with confidence.", "The crystal comes out as a metal with its U, which suits insulators: a U favours moments, and an order of charges or orbitals that would open a gap can be missed.", "Spin–orbit coupling takes the ground state's density of states at the Fermi level from 0.23 to 0.31 per eV per atom."]}, "run_times": {"this_property": ["Our DFT code, r²SCAN+U single point with Bader charges (10 atoms, 768 k-points, spin-polarised): 64 s on 16 vCPUs (Intel Xeon)."]}}